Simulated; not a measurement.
{"formula": "WMoSe2S2", "space_group": "P-6m2", "property": "effective masses", "method": {"name": "r²SCAN+rVV10 without spin–orbit coupling or phonons, as the bare bands' conductivity masses, averaged over each edge's carriers at 300 K", "program": "The DFT code and BoltzTraP2 26.3.1", "known_error": "In our tests against HSE06 with spin–orbit coupling, r²SCAN's mean masses were 8% off for the electrons of 12 semiconductors and 13% off for the holes of nine, which were mostly too light."}, "notes": ["A carrier's mass is the harmonic mean over directions.", "The distance to the next band is the least at one k-point, among the states within 0.1 eV of the edge.", "Spin–orbit coupling on its heavy atoms can change the masses markedly.", "Values are capped at 50 mₑ. A heavier mass is only rough, and the interpolation's noise can make it far too light.", "The remaining notes are on the crystal's structure and ground state.", "With spin–orbit coupling a gap in r²SCAN+rVV10 is usually too narrow, so it needn't be nearer the real one than the gap without."], "caution": "Some of these results are doubtful; see the notes after them.", "structure": {"cell": {"a": 3.236, "c": 12.781}, "sites": [["W", "1a", 0, 0, 0], ["Mo", "1d", "1/3", "2/3", 0.5], ["Se", "2h", "1/3", "2/3", 0.1321], ["S", "2g", 0, 0, 0.3798]], "relaxed_in": "r²SCAN+rVV10", "starting_structure": "a calculated one from the Alexandria database"}, "values": {"electron_mass_mₑ": 0.64, "electron_masses_by_direction_mₑ": {"in the ab plane": 0.43, "along c": "over 50"}, "electron_density_of_states_mass_mₑ": 2.0, "effective_density_of_conduction_states_at_300_K_per_cm3": 6.9e+19, "conduction_bottom_at": "K", "distance_to_the_next_conduction_band_eV": 1.3, "hole_mass_mₑ": 0.81, "hole_masses_by_direction_mₑ": {"in the ab plane": 0.71, "along c": 1.1}, "hole_density_of_states_mass_mₑ": 0.87, "effective_density_of_valence_states_at_300_K_per_cm3": 2e+19, "valence_top_at": "Γ", "distance_to_the_next_valence_band_eV": 0.44}, "ground_state": {"method": "r²SCAN+rVV10", "program": "dft", "energy_above_hull_meV_per_atom": 44, "magnetic_order": "none"}, "notes_on_the_results": {"notes": ["Electrons, whose edge lies at K: 0.43 mₑ in the ab plane and over 44000 along c, with a harmonic mean of 0.64. Their density-of-states mass, with all bands and valleys, is 1.96 mₑ. At the edge's own wavevector, the next band lies 1.33 eV higher. Among the states within 0.1 eV of the edge, that vertical distance falls to about 1.30 eV.", "HSE06 puts the valence top at K, so the holes' masses may differ from these.", "With spin–orbit coupling the valence top is at K, so the holes' masses may differ from these.", "The remaining notes are on the crystal's structure and ground state.", "Another structure of this formula, one from the Materials Project in space group P3m1, lies 13 meV per atom below the crystal.", "At its size, the gap in r²SCAN+rVV10 is typically 20 to 40% too narrow, by our tests, and can be under half the real one."]}, "run_times": {"this_property": ["r²SCAN+rVV10 single point with band energies, 5 runs (6 atoms, 300 k-points): from 6 s (bands at 5 k-points) to 27 s (bands at 116 k-points) on 4 vCPUs (Intel Xeon), summing to 65 s.", "r²SCAN+rVV10 single point with band energies, 2 runs (6 atoms, 300 k-points, bands at 320 k-points): 12 s each on 16 vCPUs (Intel Xeon).", "BoltzTraP2, band interpolation and Boltzmann transport (6 atoms, 3 bands, 237 irreducible k-points): 33 s on 4 vCPUs (Intel Xeon).", "Together these used 13 vCPU-minutes."]}}